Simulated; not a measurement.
{"formula": "RuO2", "space_group": "Pbcn", "property": "orbital make-up of the electronic states", "method": {"name": "r²SCAN, with Löwdin's projections of the states", "program": "our DFT code", "known_error": "In our tests on 61 crystals, our DFT code and VASP agreed within 0.05 eV on a centre and 1 point on a share nine times in ten, but another choice of orbitals often changes a share by 10 to 60% of itself, and typically moves a centre by 0.1 eV, or by 0.3 for an early metal's d and 0.7 for a metal's p."}, "notes": ["Our DFT code projects the states on free atoms' orbitals, made orthogonal by Löwdin's method, and our own script averages over energy, so counts and shares are approximate.", "A shell's centre is the mean energy of the middle 80% of its filled states, over all its element's atoms, and its marks are the means around their 10% and 90% points. Its count includes its share of the bonds, so a formally empty shell has one too.", "What a shell has below the lowest energy that is counted, as in the 2s bands of N, O and F, is left out, so its count can be short.", "Energies are from the Fermi level, and states are counted down to −12 eV. A shell may have gaps between its marks, so its centre is a mean and needn't be a level. Weight in a distant band can pull a mark far out, and the centre too.", "Densities of states are of both spins, and are converged to about 5%, except beside narrow peaks and in dips. Those at the Fermi level are averaged over about 0.1 eV, so beside a steep edge they take in its tail.", "The rest of the states lies in shells that aren't named, such as most elements' outer s, or in no orbital, as between the atoms. Most metals' empty p shells aren't projected on, so their neighbours' counts and shares take in part of that weight.", "The remaining notes are on the crystal's structure and ground state.", "Without a U, r²SCAN can turn an insulating oxide or halide with moments into a metal.", "r²SCAN can give a metal moments that are too large, or that the real one lacks, and can choose the wrong order."], "caution": "The crystal's structure or ground state is in some doubt; see the notes after the results.", "values": {"filled_shells": {"Ru 4d": {"electrons_per_atom": 6.0, "centre_eV": -3.55, "lower_mark_eV": -7.7, "upper_mark_eV": -0.6}, "O 2p": {"electrons_per_atom": 4.8, "centre_eV": -5.16, "lower_mark_eV": -7.7, "upper_mark_eV": -2.1}}, "states_at_the_fermi_level_per_eV_per_atom": 0.21, "mean_states_per_eV_per_atom_in_ranges_from_the_fermi_level": {"−1.5 to 0 eV": 0.63, "−0.3 to 0 eV": 0.22, "0 to 0.3 eV": 0.67, "0 to 1.5 eV": 0.44}, "shares_at_the_fermi_level_percent": {"Ru 4d": 67, "O 2p": 30, "the rest": 2}, "states_at_the_fermi_level_per_eV_per_atom_of_its_element": {"Ru 4d": 0.42, "O 2p": 0.094}}, "structure": {"cell": {"a": 4.349, "b": 5.575, "c": 5.119}, "sites": [["Ru", "4c", 0, 0.1442, 0.25], ["O", "8d", 0.2375, 0.1155, 0.5819]], "relaxed_in": "r²SCAN", "starting_structure": "a calculated one from the Open Quantum Materials Database"}, "ground_state": {"method": "r²SCAN", "program": "our DFT code", "energy_above_hull_meV_per_atom": 49, "magnetic_order": "antiferromagnetic"}, "notes_on_the_results": {"notes": ["Within 1.5 eV of the Fermi level the density of states, per eV and atom and averaged over about 0.1 eV, is highest (1.10) at −0.70 eV. It stays above half of that from −0.97 to −0.38 eV. Within 1.5 eV of the Fermi level it is lowest (0.000) at the upper end of that range.", "The remaining notes are on the crystal's structure and ground state.", "The crystal lies 49 meV per atom above another structure of this formula, a measured one (COD 9007541) in space group P4_2/mnm.", "The ground state leaves out spin–orbit coupling, which is strong on Ru, and can change or remove the moments, and with them the order and any gap."]}, "run_times": {"this_property": ["Our DFT code, r²SCAN single point with density of states (12 atoms, 392 k-points, 2,340-point k-mesh for the density of states, spin-polarised): 1.7 min on 16 vCPUs (AMD EPYC)."]}}